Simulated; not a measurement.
{"formula": "CuGeTeO6", "space_group": "C2/c", "property": "a calculation that gave no result", "of": {"calculation": "magnetocrystalline anisotropy", "settings": {"functional": "r2SCAN", "self-consistent": false}}, "method": {"name": "magnetocrystalline anisotropy, for the crystal as relaxed in r²SCAN+U (U = 3 eV on Cu)", "program": "dft"}, "notes": ["The remaining notes are on the crystal's structure and ground state.", "In our tests on ten oxides and oxychlorides of divalent Cu, the gap in r²SCAN with a U missed measured ones by 0.4 eV on average, and was from 1.0 too narrow to 0.4 too wide.", "r²SCAN+U can choose the wrong magnetic order, or give one to a crystal that really has none.", "With a U, an order of the d orbitals can distort a crystal far more than it really does."], "structure": {"cell": {"a": 4.962, "b": 8.68, "c": 9.024, "beta": 90.41}, "sites": [["Cu", "4a", 0, 0, 0], ["Ge", "4e", 0, 0.3103, 0.25], ["Te", "4e", 0, 0.6422, 0.25], ["O", "8f", 0.143, 0.4754, 0.1348], ["O", "8f", 0.1711, 0.1557, 0.1308], ["O", "8f", 0.1848, 0.2042, 0.6384]], "relaxed_in": "r²SCAN+U (U = 3 eV on Cu)", "starting_structure": "a calculated one from the Alexandria database"}, "ground_state": {"method": "r²SCAN+U", "program": "dft", "energy_above_hull_meV_per_atom": 31, "magnetic_order": "antiferromagnetic"}, "notes_on_the_results": {"notes": ["The anisotropy is not settled, since second variation couldn't be solved, and self-consistent runs alone aren't made for an order of so low a symmetry. The finest k-mesh has 75 points, with a smearing of 0.05 eV.", "The remaining notes are on the crystal's structure and ground state.", "The crystal's relaxation began in space group P-31c with 18 atoms in the primitive cell, and didn't keep that symmetry."]}, "run_times": {"this_calculation": ["r²SCAN single point with force-theorem magnetic anisotropy, stopped by an error (18 atoms, 75 k-points, spin-polarised): 37 s on 16 vCPUs (AMD EPYC).", "r²SCAN single point (18 atoms, 75 k-points, spin-polarised): 25 s on 16 vCPUs (AMD EPYC).", "pymatgen, Ewald sums of magnetic dipoles: 1 s on 4 vCPUs (AMD EPYC).", "Together these used 17 vCPU-minutes."]}}